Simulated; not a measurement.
{"formula": "ThNiSi", "space_group": "I4_1md", "property": "relaxed structure and formation energy", "method": {"name": "r²SCAN", "program": "our DFT code", "known_error": "On alloys and other crystals with few anions or none in our tests, it missed measured formation enthalpies by 0.05 eV per atom and volumes by 1.5% on average. Its competing phases and elements may have used one too. Put on one zero, their energies agreed within 0.13 meV per atom in nine of ten, but about one magnetic run in fifty ended in another state."}, "notes": ["A learned potential took the relaxation's first steps, and DFT finished it. No distortion of lower symmetry was looked for, except any that an order of spins or orbitals brings, so the crystal may be unstable against one.", "The values with spin–orbit coupling rest on a further run, with no atom moved. All the others leave it out. In our tests on ThN and ThTe, the coupling raised the formation energy by 0.01 eV per atom in our DFT code, but by 0.06 and 0.03 in VASP.", "The hull is built from a list of measured and predicted phases of these elements, in the same method. Most of those were relaxed by a learned potential and then loosely by DFT, which in a few left the potential's cell as it was.", "In our tests the cohesive energies of 22 transition metals missed by 0.4 eV per atom on average, and a compound carries its elements' errors in proportion.", "In our tests the cohesive energies of Th to Cm missed by up to 1 eV per atom.", "The states at the Fermi level are averaged over about 0.1 eV.", "The formation energy is relative to fcc Th, ferromagnetic fcc Ni and diamond Si.", "Thorium has no stable isotope, so this crystal is radioactive."], "values": {"formation_energy_eV_per_atom": -0.834, "energy_above_hull_meV_per_atom": 0, "cohesive_energy_eV_per_atom": 5.92, "band_gap_eV": 0.0, "states_at_fermi_level_per_eV_per_atom": 0.76, "unenhanced_sommerfeld_coefficient_mJ_per_K2_per_mol_of_atoms": 1.8, "density_g_per_cm3": 9.09, "volume_Å3_per_atom": 19.41, "magnetic_order": "none", "formation_energy_with_spin_orbit_eV_per_atom": -0.846, "band_gap_with_spin_orbit_eV": 0.0, "states_at_fermi_level_with_spin_orbit_per_eV_per_atom": 0.78, "dimensions_of_bonding": 3, "is_polar": true, "nearest_neighbours_Å": {"Ni–Si": 2.33, "Th–Ni": 3.03}, "neighbours": {"Th": "6 Ni (2 at 3.03 and 4 at 3.15 Å) and 6 Si (4 at 3.10 and 2 at 3.13 Å)", "Ni": "3 Si (2 at 2.33 and 1 at 2.37 Å) and 6 Th (2 at 3.03 and 4 at 3.15 Å)", "Si": "3 Ni (2 at 2.33 and 1 at 2.37 Å) and 6 Th (4 at 3.10 and 2 at 3.13 Å)"}, "lowest_mixture_of_other_formulas": [{"formula": "Th3Ni4Si4", "space_group": "Immm", "share_of_atoms": 0.786, "formation_energy_eV_per_atom": -0.864, "structure_is_by_analogy": true}, {"formula": "Th3Si2", "space_group": "P4/mbm", "share_of_atoms": 0.119, "formation_energy_eV_per_atom": -0.683, "structure_is_from": "the Materials Project"}, {"formula": "ThNi", "space_group": "Pnma", "share_of_atoms": 0.095, "formation_energy_eV_per_atom": -0.391}], "energy_above_that_mixture_meV_per_atom": -36}, "structure": {"cell": {"a": 4.085, "c": 13.956}, "sites": [["Th", "4a", 0, 0, 0], ["Ni", "4a", 0, 0, 0.4104], ["Si", "4a", 0, 0, 0.5801]], "relaxed_in": "r²SCAN", "before_relaxation": {"source": "a calculated one from the Materials Project", "space_group": "I4_1md", "cell": {"a": 4.085, "c": 13.947}, "sites": [["Th", "4a", 0, 0, 0], ["Ni", "4a", 0, 0, 0.4105], ["Si", "4a", 0, 0, 0.5802]]}}, "notes_on_the_results": {"notes": ["Another structure of this formula, one built by analogy with a form of UNiSi, in space group P6_3/mmc, lies 13 meV per atom above the crystal.", "The relaxed crystal is itself among the listed phases, one from the Materials Project, and the Materials Project or the COD lists a sample in its space group.", "No lower state came from starting with parallel or opposed spins."]}, "run_times": {"relaxation_and_ground_state": ["Our DFT code, r²SCAN single point, 9 runs: from 5 s (6 atoms, 288 k-points, light settings) to 2.5 min (24 atoms, 72 k-points, spin-polarised, light settings) on 4 vCPUs, summing to 5.0 min.", "Our DFT code, r²SCAN relaxation (6 atoms, 400 k-points, 6 steps): 24 s on 4 vCPUs (Intel Xeon).", "Our DFT code, r²SCAN single point with band energies (6 atoms, 400 k-points, bands at 172 k-points): 15 s on 4 vCPUs (AMD EPYC 9R45).", "Our DFT code, r²SCAN single point with density of states (6 atoms, 147 k-points, 1,176-point k-mesh for the density of states): 14 s on 4 vCPUs (Intel Xeon Platinum 8488C).", "Our DFT code, r²SCAN+SOC single point with density of states (6 atoms, 147 k-points, 1,176-point k-mesh for the density of states): 23 s on 4 vCPUs (AMD EPYC 9R05).", "Together these used 25 vCPU-minutes."]}}